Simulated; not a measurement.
{"formula": "Sc4Ta2Al3C3", "space_group": "C2/c", "property": "orbital make-up of the electronic states", "method": {"name": "r²SCAN, with Löwdin's projections of the states", "program": "our DFT code", "known_error": "In our tests on 61 crystals, our DFT code and VASP agreed within 0.05 eV on a centre and 1 point on a share nine times in ten, but another choice of orbitals often changes a share by 10 to 60% of itself, and typically moves a centre by 0.1 eV, or by 0.3 for an early metal's d and 0.7 for a metal's p."}, "notes": ["Our DFT code projects the states on free atoms' orbitals, made orthogonal by Löwdin's method, and our own script averages over energy, so counts and shares are approximate.", "A shell's centre is the mean energy of the middle 80% of its filled states, over all its element's atoms, and its marks are the means around their 10% and 90% points. Its count includes its share of the bonds, so a formally empty shell has one too.", "Energies are from the Fermi level, and states are counted down to −17 eV. A shell may have gaps between its marks, so its centre is a mean and needn't be a level. Weight in a distant band can pull a mark far out, and the centre too.", "Densities of states are of both spins, and are converged to about 5%, except beside narrow peaks and in dips. Those at the Fermi level are averaged over about 0.1 eV, so beside a steep edge they take in its tail.", "The rest of the states lies in shells that aren't named, such as most elements' outer s, or in no orbital, as between the atoms. Most metals' empty p shells aren't projected on, so their neighbours' counts and shares take in part of that weight.", "The d shell of Sc is wide enough to take in part of the neighbours' states, so its weight in the filled states and at the Fermi level can be too high.", "These states are calculated without spin–orbit coupling, which would split Ta 5d."], "values": {"filled_shells": {"Sc 3d": {"electrons_per_atom": 1.8, "centre_eV": -2.12, "lower_mark_eV": null, "upper_mark_eV": -0.4}, "Ta 5d": {"electrons_per_atom": 3.8, "centre_eV": -2.89, "lower_mark_eV": null, "upper_mark_eV": -0.6}, "Al 3p": {"electrons_per_atom": 2.4, "centre_eV": -2.33, "lower_mark_eV": -6.0, "upper_mark_eV": -0.7}, "C 2p": {"electrons_per_atom": 3.4, "centre_eV": -3.19, "lower_mark_eV": -4.7, "upper_mark_eV": -1.8}}, "states_at_the_fermi_level_per_eV_per_atom": 0.46, "mean_states_per_eV_per_atom_in_ranges_from_the_fermi_level": {"−1.5 to 0 eV": 0.53, "−0.3 to 0 eV": 0.37, "0 to 0.3 eV": 0.44, "0 to 1.5 eV": 0.38}, "shares_at_the_fermi_level_percent": {"Sc 3d": 44, "Ta 5d": 23, "Al 3p": 19, "C 2p": 6, "the rest": 7}, "states_at_the_fermi_level_per_eV_per_atom_of_its_element": {"Sc 3d": 0.61, "Ta 5d": 0.64, "Al 3p": 0.34, "C 2p": 0.11}}, "structure": {"cell": {"a": 9.733, "b": 5.634, "c": 14.598, "beta": 103.31}, "sites": [["Sc", "8f", 0.1142, 0.0738, 0.0908], ["Sc", "8f", 0.214, 0.0892, 0.4092], ["Ta", "8f", 0.0616, 0.412, 0.9229], ["Al", "4e", 0, 0.8663, 0.25], ["Al", "8f", 0.1412, 0.4428, 0.2485], ["C", "4c", 0.25, 0.25, 0], ["C", "8f", 0.0783, 0.2654, 0.5]], "relaxed_in": "r²SCAN", "starting_structure": "a calculated one from the Open Quantum Materials Database"}, "ground_state": {"method": "r²SCAN", "program": "our DFT code", "energy_above_hull_meV_per_atom": 60, "magnetic_order": "none"}, "notes_on_the_results": {"notes": ["Part of Sc 3d lies far down, among the s bands, which pull its lower mark down to −6.7 eV, so that isn't given as a value.", "Part of Ta 5d lies far down, among the s bands, which pull its lower mark down to −7.5 eV, so that isn't given as a value.", "Within 1.5 eV of the Fermi level the density of states, per eV and atom and averaged over about 0.1 eV, is highest (0.91) at −0.90 eV. It stays above half of that from −1.28 to −0.63 eV. Within 1.5 eV of the Fermi level it is lowest (0.30) at +1.15 eV."]}, "run_times": {"this_property": ["Our DFT code, r²SCAN single point with density of states (24 atoms, 8×8×8 k-mesh, 14×14×14 k-mesh for the density of states): 3.5 min on 16 vCPUs (AMD EPYC)."]}}